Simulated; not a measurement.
{"molecule": "FeF(CO)4", "what": "The cross section and rate for the ionisation of tetracarbonylfluoroiron by electrons, with its polarisability, in the gas", "formula": "C4FFeO4", "ligands": {"CO": "carbonyl"}, "about": "Each species is calculated as one molecule in vacuum, in its lowest form found. Molecules are chosen to fill series, and some have never been made.", "series": ["The ions of Fe(CO)4X, in the gas", "The ions of FeFₙ(CO)4, in the gas", "The ions of FeF(CO)ₙ, in the gas"], "method": {"structure": "The lowest form found of the neutral, a doublet, from starts that the learned potential OrbMol-v2 proposed. It was relaxed in ωB97X-D3(BJ), in PySCF.", "cross_section": "The binary-encounter-Bethe (BEB) model of Kim and Rudd (Phys. Rev. A 50, 3954), a formula with no fitted constant, on the binding and kinetic energies of Hartree–Fock orbitals from PySCF 2.15.1. Those are in def2-TZVP. The level with the largest share (76%) of the orbital that ωB97X-D3(BJ)'s ion lacks is moved to ωB97M-V's vertical ionisation energy, as is any that lies above that, and the others keep Hartree–Fock's energies, which are often too deep. The rates depend strongly on those levels, so they're rougher than the peak. It's the total over all the ions that a collision gives, but leaves out excitation followed by autoionisation. Orbitals of like energies are listed together. Atoms beyond Ne have that basis uncontracted, and SBKJC core potentials, after Huo and Kim (Chem. Phys. Lett. 319, 576). Ionisation from those cores is left out.", "on_G₀W₀'s_levels": "The same sum, on ωB97X-D3(BJ)'s orbitals in that basis, with their binding energies from PySCF's G₀W₀ (density-fitted, by analytic continuation), and with no level moved. Each estimates a band of the photoelectron spectrum, without spin–orbit coupling, though beyond about 20 eV a real band often breaks up into satellites. Levels that DFT puts deeper than 40 eV only keep DFT's energies, and are marked so. A level's make-up is Löwdin's, in the free atoms' orbitals. Each spin has levels of its own, which only roughly stand for the ion's multiplets.", "dipole_and_polarisability": "ωB97M-V without its VV10 term, in PySCF, with all electrons in x2c-TZVPPall and diffuse functions. The polarisability is the electronic part alone, from the dipole in small static fields."}, "checks_against_measurements": ["On 1 measured peak cross section of a transition metal's compound, BEB on Hartree–Fock's levels is off by 0.30 Å² (2.0%), but that is too few to judge. BEB on G₀W₀'s levels is off by 9.7%.", "The rates, and the cross sections away from the peak, aren't checked.", "On 23 measured first photoelectron bands of transition metals' compounds (mostly closed shells), G₀W₀ is off by a mean of 0.25 eV (2.6%) and at most 0.7 eV, which passes the limit of 5% that was set beforehand. Their deeper levels aren't checked.", "On 16 measured polarisabilities (of hydrides, halides, three metallocenes and OsO4), ωB97M-V is off by a mean of 0.31 Å³ (3.6%), which passes the limit of 6% that was set beforehand, as do its trends. It had no case like this one, so this counts as unchecked."], "doubts": ["Some of these results are doubtful; see the notes after them."], "vertical_ionisation_energy_eV": {"ωB97M-V": 8.14, "PBE0-D3(BJ)": 8.47, "r²SCAN-D4": 8.58, "B2GP-PLYP-D3(BJ)": 9.12}, "Hartree–Fock_orbitals_[binding_eV,kinetic_eV,electrons]": [[7.7, 55.5, 1, "moved to the ionisation energy"], [12.5, 148.8, 1], [12.9, 128.7, 1, "moved to the ionisation energy"], [12.9, 150.5, 1], [14.3, 104.7, 2], [14.5, 78.6, 1], [15.0, 91.6, 1], [15.2, 158.7, 1], [15.3, 78.9, 2], [15.9, 99.3, 1], [16.0, 65.3, 1], [16.9, 71.8, 1], [17.1, 58.3, 2], [17.2, 103.3, 1], [17.7, 99.4, 1], [17.9, 56.0, 2], [18.4, 54.2, 5], [18.6, 63.9, 2], [18.6, 87.3, 1], [18.8, 53.6, 5], [19.0, 78.5, 1], [19.8, 86.6, 1], [20.0, 77.2, 1], [20.1, 54.7, 1], [21.5, 69.8, 1], [22.1, 67.0, 1], [22.9, 71.9, 4], [23.5, 61.4, 2], [39.4, 105.0, 2], [40.6, 77.6, 2], [42.4, 78.4, 6], [70.5, 102.9, 1], [72.3, 103.2, 1], [74.0, 103.2, 1], [76.9, 104.5, 1], [79.3, 105.3, 2], [113.3, 56.2, 1], [118.5, 56.8, 1], [310.0, 436.1, 8], [562.9, 794.4, 8], [712.3, 1013.4, 2]], "BEB_cross_section_Å²": {"10 eV": 0.209, "12 eV": 0.43, "15 eV": 0.792, "20 eV": 2.2, "30 eV": 6.3, "50 eV": 10.8, "70 eV": 12.7, "100 eV": 13.5, "200 eV": 12.3, "500 eV": 8.08, "1000 eV": 5.14}, "its_peak": {"eV": 108, "Å²": 13.5}, "BEB_rate_coefficient_for_Maxwellian_electrons_m³_per_s": {"kT = 2 eV": {"value": 2.3e-16, "with_the_methods'_highest_and_lowest_ionisation_energies": [1.3e-16, 2.3e-16]}, "kT = 3 eV": {"value": 1.5e-15, "with_the_methods'_highest_and_lowest_ionisation_energies": [1.1e-15, 1.5e-15]}, "kT = 5 eV": {"value": 9.9e-15, "with_the_methods'_highest_and_lowest_ionisation_energies": [8.5e-15, 9.9e-15]}, "kT = 10 eV": {"value": 6.3e-14, "with_the_methods'_highest_and_lowest_ionisation_energies": [5.9e-14, 6.3e-14]}}, "on_G₀W₀'s_levels": {"G₀W₀_levels_[binding_eV,kinetic_eV,electrons,make-up]": [[8.3, 139.5, 1, "53% Fe 3d"], [8.7, 136.3, 1, "63% Fe 3d"], [9.1, 145.2, 2, "68% Fe 3d"], [9.4, 146.9, 1, "60% Fe 3d, 25% F 2p"], [9.6, 151.6, 1, "80% Fe 3d"], [9.9, 141.8, 1, "48% Fe 3d, 45% F 2p"], [12.1, 83.5, 1, "86% F 2p"], [12.1, 93.0, 1, "61% F 2p, 21% Fe 3d"], [12.1, 106.7, 1, "46% F 2p, 35% Fe 3d"], [12.7, 90.9, 3, "77% F 2p"], [15.3, 58.3, 3, "33% C 2s, 28% O 2p"], [15.4, 70.1, 2, "30% C 2s, 23% Fe 3d"], [15.5, 74.5, 1, "25% C 2s, 25% Fe 3d"], [16.6, 55.6, 6, "66% O 2p, 29% C 2p"], [17.0, 54.4, 10, "62% O 2p, 31% C 2p"], [17.5, 57.2, 2, "46% O 2p, 22% C 2p"], [19.7, 72.0, 6, "56% O 2p, 20% O 2s"], [20.2, 57.0, 2, "30% C 2s, 29% O 2p"], [32.9, 106.5, 2, "94% F 2s"], [35.8, 79.4, 8, "57% O 2s"], [63.5, 103.3, 3, "99% Fe 3p", "DFT's"], [64.9, 103.9, 3, "99% Fe 3p", "DFT's"], [99.5, 56.2, 2, "96% Fe 3s", "DFT's"], [283.7, 435.3, 8, "99% C 1s", "DFT's"], [526.1, 793.7, 8, "100% O 1s", "DFT's"], [670.9, 1012.9, 2, "100% F 1s", "DFT's"]], "BEB_cross_section_Å²": {"10 eV": 0.171, "12 eV": 0.556, "15 eV": 1.4, "20 eV": 3.87, "30 eV": 8.99, "50 eV": 14.2, "70 eV": 16.1, "100 eV": 16.9, "200 eV": 15.1, "500 eV": 9.79, "1000 eV": 6.2}, "its_peak": {"eV": 102, "Å²": 16.9}, "BEB_rate_coefficient_for_Maxwellian_electrons_m³_per_s": {"kT = 2 eV": 3e-16, "kT = 3 eV": 2.3e-15, "kT = 5 eV": 1.5e-14, "kT = 10 eV": 9e-14}, "agreement": "Its first level, at 8.33 eV, is 2% above ωB97M-V's vertical ionisation energy. Its peak is 25% above that on Hartree–Fock's levels, and its rate at kT = 3 eV is 50% above theirs."}, "in_ωB97M-V": {"dipole_moment_D": 3.03, "mean_polarisability_Å³": 12.9}, "atoms_in_ωB97X-D3(BJ)_Å": "Fe 0.000 0.000 0.000; F 1.758 0.508 -0.338; C -0.795 0.351 -1.693; O -1.203 0.582 -2.721; C -1.471 -0.606 0.861; O -2.387 -0.989 1.415; C -0.183 1.723 0.729; O -0.233 2.771 1.140; C 0.611 -1.741 -0.361; O 1.035 -2.758 -0.598", "notes_on_the_results": {"doubts": ["ωB97M-V lies 0.33 eV outside the other functionals' range for the vertical ionisation energy, so the main value is unsure. In smaller compounds of transition metals where it did so, CCSD(T) usually lay towards the others."]}, "run_times": ["ωB97X-D3(BJ) relaxations of a neutral species, with its vibrations, and its single points in four functionals and with spin–orbit coupling, and its ions at that structure, its Hartree–Fock orbitals and its dipole in small fields, in PySCF (10 atoms): 3,105 s on 8 vCPUs (AMD EPYC).", "ωB97X-D3(BJ) single points of a neutral and its cation, with the neutral's Hartree–Fock orbitals and G0W0 levels, in PySCF (10 atoms): 373 s on 8 vCPUs (AMD EPYC)."]}